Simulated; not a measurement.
{"formula": "Ti2.5V2.5Se4", "space_group": "I4/m", "property": "random alloy", "of": {"alloy": "(Ti1-xVx)5Se4", "x": 0.5}, "method": {"name": "r²SCAN on a special quasirandom cell of 54 atoms, at 0 K and without the entropy of mixing", "program": "The DFT code, and icet 4.0 for the arrangement", "known_error": "We have no test on such alloys, and in our tests on eight alloys of two metals, the mixing energy missed the measured or fitted one by 17 meV per atom on average, and by 48 in Cu–Au."}, "notes": ["In our tests on metals, r²SCAN made strong magnets' moments 14% too large on average, and gave moments to many that have no magnetic order, which can also shift a mixing energy.", "Without a U, r²SCAN's gap in a compound with moments on an open d shell can be several times too narrow, or missing.", "The distances are means over each shared site's 9 or 12 nearest atoms.", "Ti is spread evenly over 2 kinds of site, though real atoms may prefer one.", "The formation energy is relative to ω-Ti (lower in r²SCAN than its usual form), bcc V and trigonal Se."], "caution": "Some of these results are doubtful; see the notes after them.", "values": {"mixing_energy_meV_per_atom": 27.8, "interaction_parameter_eV_per_shared_site": 0.2, "formation_energy_eV_per_atom": -1.001, "net_spin_moment_μB_per_atom": null, "mean_sizes_of_spin_moments_in_atomic_spheres_μB": {"Ti": 0.67, "V": 1.68}, "density_g_per_cm3": 5.6, "volume_Å3_per_atom": 18.55, "volume_above_vegards_law_percent": 0.5, "mean_nearest_neighbour_distances_Å": {"Ti–Ti": 2.85, "Ti–V": 2.83, "Ti–Se": 2.64, "V–V": 2.8, "V–Se": 2.62}}, "structure": {"cell": {"a": 9.602, "c": 3.621}, "sites": [[{"Ti": 0.5, "V": 0.5}, "2a", 0, 0, 0], [{"Ti": 0.5, "V": 0.5}, "8h", 0.3127, 0.3899, 0], ["Se", "8h", 0.0684, 0.269, 0]], "relaxed_in": "r²SCAN", "starting_structure": "one between the relaxed Ti5Se4 and V5Se4, both begun in the structure of Ti5Se4, which is a calculated one from the Materials Project"}, "ground_state": {"method": "r²SCAN", "program": "dft", "energy_above_hull_meV_per_atom": 63}, "notes_on_the_results": {"notes": ["Those differ slightly, which adds to the error of any difference between the runs, and can by itself fail a check.", "Among measured and predicted phases the hull is of TiSe (P-6m2), VSe (P6_3/mmc) and V, and lies 35 meV per atom below the end members in this structure, from which the mixing energy is taken.", "The mixing energy takes the end members on the cell's own k-points, and would be 27.9 meV per atom with them on their usual meshes. In our tests on small cells of metals, the k-points left errors of up to 4 meV per atom in the mixing energy.", "The cell's spins were started in the antiferromagnetic order that was found for V5Se4. No other start was tried, so a lower state may exist, and a real alloy's spins may be disordered. The mixing energy is taken from each end member's own lowest state, which for Ti5Se4 is antiferromagnetic.", "Of its spins, 7 of the 13 on Ti ended reversed.", "The cell's net moment of 0.02 μB per atom doesn't count as a value, since it depends on how this one arrangement shares the atoms between the two directions of spin.", "The structure is the supercell's average, in Ti5Se4's symmetry, and the atoms lie up to 0.13 Å from its sites. A learned potential took the relaxation's first steps, and DFT finished it."]}, "run_times": {"this_property": ["r²SCAN single point, 10 runs (9 atoms): from 8 s (192 k-points, light settings) to 92 s (192 k-points, spin-polarised, light settings) on 4 vCPUs (AMD EPYC), summing to 4.2 min.", "r²SCAN single point, 8 runs (spin-polarised): from 10 s (18 atoms, 96 k-points, light settings) to 87 s (18 atoms, 324 k-points) on 16 vCPUs (AMD EPYC), summing to 3.8 min.", "r²SCAN relaxation, 4 runs: from 10 s (9 atoms, 324 k-points, 6 steps) to 1.8 min (18 atoms, 140 k-points, spin-polarised, 8 steps) on 16 vCPUs (AMD EPYC), summing to 2.5 min.", "r²SCAN single point with band energies (18 atoms, 324 k-points, bands at 370 k-points, spin-polarised): 2.4 min on 16 vCPUs (AMD EPYC).", "The learned potential PET-OMat, first guess at the structure, which DFT may not use (9 atoms): 6 s on 4 vCPUs (AMD EPYC).", "r²SCAN single point, 4 runs (9 atoms, spin-polarised): from 32 s (81 k-points) to 4.2 min (320 k-points, light settings) on 4 vCPUs (Intel Xeon), summing to 7.8 min.", "r²SCAN relaxation, 14 runs (spin-polarised): from 6 s (18 atoms, 112 k-points, 2 steps) to 5.6 min (54 atoms, 48 k-points, 5 steps) on 16 vCPUs, summing to 11 min.", "r²SCAN single point, 11 runs (9 atoms, light settings): from 9 s (180 k-points) to 42 s (192 k-points, spin-polarised) on 4 vCPUs (Intel Xeon), summing to 3.9 min.", "r²SCAN single point, 23 runs (spin-polarised): from 4 s (18 atoms, 90 k-points, light settings) to 4.2 min (54 atoms, 96 k-points) on 16 vCPUs, summing to 12 min.", "r²SCAN single point with band energies, 2 runs (18 atoms, 324 k-points, spin-polarised): 23 s (bands at 30 k-points) and 46 s (bands at 205 k-points) on 16 vCPUs (AMD EPYC).", "The learned potential PET-OMat, relaxations of the shaken end members, with the choice of their supercell (54 atoms): 34 s on 4 vCPUs (AMD EPYC).", "icet and the learned potential PET-OMat, search for a special quasirandom structure, and its relaxation to start DFT from (54 atoms): 37 s on 4 vCPUs (AMD EPYC).", "r²SCAN relaxation, unconverged (54 atoms, 48 k-points, spin-polarised, 6 steps): 10 min on 16 vCPUs (AMD EPYC).", "Together these used 13 vCPU-hours.", "Its runs, timed or not, include those on its pure end members."]}}